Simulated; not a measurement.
{"series": "Cr through sheets with a divacancy", "what_changes": "the sheet", "about": "These values are gathered from the members' own records, and the series may have further members that aren't given here. A pair of members is compared in the methods that have both. The methods disagree on it if two put it in opposite orders, each by more than any stated margin, and it's otherwise too close to tell if one is within that margin. Signs are counted likewise. A percentage is null where the mean size is within the margin. Agreement between methods doesn't show that they're right.", "quantities": [{"quantity": "the barrier for one neutral atom to pass through, from where it lands on the upper face (0 where it falls into the opening; a low one can hide a deep trap, as it leaves out the energy to get away), in eV", "methods_and_checks": ["Plane-wave PAW DFT in our DFT code, on a neutral, free-standing sheet. r²SCAN+rVV10 (in TaS₂ and NbS₂, rev-vdW-DF2) relaxed the minima and paths, which the learned potential PET-MAD-S 1.6 proposed, and the other functionals are single points at its structures. The barriers are unchecked, as we found no measured one for a metal's passage through a known opening. Against related measurements, mostly on supported sheets or bulk crystals, r²SCAN+rVV10 missed two of our marks. Taking a top under the free atom's energy plus 0.3 eV as passable, it gave 4 of 5 reported outcomes (3 of them inferred with DFT's help), but not the only one that was blocked, Au at bilayer silica. For K on graphene it gave a binding 46% (0.46 eV) stronger, and a height just over 7% lower, than those on graphite, against marks of 25% and 7%. It met our marks on 6 bond lengths in graphene's holes (1.2% off on average; 4 are EXAFS fits of N-doped carbon powders) and on adatoms' sites and magnetism (5 of 6 right, but not Co's site). The search can miss a lower path or minimum. A second one, with other random starts and twice the effort, moved 5 of 58 random cases' barriers by over 0.1 eV: one down by 0.4 eV (53%), and four up by 8 to 14%. Another learned potential led DFT to a barrier over 0.1 eV lower in 2 of 27 (by 4 to 5%), and to such a deeper minimum in 1 of 28 (by 7% of its binding). Cells about twice as large moved 10 barriers by 0.05 eV on average (1.5% of their mean, but 45% of the smallest), and their binding energies by up to 7%, though the cases that depend most on the k-mesh weren't among them. In 4 cases VASP, on the same structures, differed by up to 0.02 eV in the barrier (at most 8%) and up to 0.13 eV in the binding energy (29% of that one)."], "members": [{"member": "graphene", "note": "In r²SCAN+rVV10 the opening holds the atom 4.8 eV more tightly than the perfect sheet does, so getting away costs more than passing.", "r²SCAN+rVV10": 0.53, "HSE06+rVV10": 0.43, "rev-vdW-DF2": 0.49, "RPBE": 0.62}, {"member": "monolayer h-BN", "note": "In r²SCAN+rVV10 the opening holds the atom 6.4 eV more tightly than the perfect sheet does, so getting away costs more than passing.", "r²SCAN+rVV10": 0.17, "HSE06+rVV10": 0.19, "rev-vdW-DF2": 0.16, "RPBE": 0.19}], "agreement": {"margin": 0.1, "all methods": {"on_each_member's_sign": {"agree": 2, "disagree": 0}, "on_each_pair's_order": {"agree": 1, "disagree": 0}}, "HSE06+rVV10 against r²SCAN+rVV10": {"on_each_member's_sign": {"agree": 2, "disagree": 0}, "on_each_pair's_order": {"agree": 1, "disagree": 0}, "mean_difference": -0.04, "mean_absolute_difference_as_percent_of_the_mean_size": 17.1, "mean_absolute_difference_in_changes_between_members_as_percent_of_their_mean_size": 33.3}, "rev-vdW-DF2 against r²SCAN+rVV10": {"on_each_member's_sign": {"agree": 2, "disagree": 0}, "on_each_pair's_order": {"agree": 1, "disagree": 0}, "mean_difference": -0.025, "mean_absolute_difference_as_percent_of_the_mean_size": 7.1, "mean_absolute_difference_in_changes_between_members_as_percent_of_their_mean_size": 8.3}, "RPBE against r²SCAN+rVV10": {"on_each_member's_sign": {"agree": 2, "disagree": 0}, "on_each_pair's_order": {"agree": 1, "disagree": 0}, "mean_difference": 0.055, "mean_absolute_difference_as_percent_of_the_mean_size": 15.7, "mean_absolute_difference_in_changes_between_members_as_percent_of_their_mean_size": 19.4}}}, {"quantity": "the atom's binding energy in the deepest minimum that was found at the opening with the sheet's atoms in their places, from the free atom (positive where it binds), in eV", "methods_and_checks": ["Plane-wave PAW DFT in our DFT code, on a neutral, free-standing sheet. r²SCAN+rVV10 (in TaS₂ and NbS₂, rev-vdW-DF2) relaxed the minima and paths, which the learned potential PET-MAD-S 1.6 proposed, and the other functionals are single points at its structures. The barriers are unchecked, as we found no measured one for a metal's passage through a known opening. Against related measurements, mostly on supported sheets or bulk crystals, r²SCAN+rVV10 missed two of our marks. Taking a top under the free atom's energy plus 0.3 eV as passable, it gave 4 of 5 reported outcomes (3 of them inferred with DFT's help), but not the only one that was blocked, Au at bilayer silica. For K on graphene it gave a binding 46% (0.46 eV) stronger, and a height just over 7% lower, than those on graphite, against marks of 25% and 7%. It met our marks on 6 bond lengths in graphene's holes (1.2% off on average; 4 are EXAFS fits of N-doped carbon powders) and on adatoms' sites and magnetism (5 of 6 right, but not Co's site). The search can miss a lower path or minimum. A second one, with other random starts and twice the effort, moved 5 of 58 random cases' barriers by over 0.1 eV: one down by 0.4 eV (53%), and four up by 8 to 14%. Another learned potential led DFT to a barrier over 0.1 eV lower in 2 of 27 (by 4 to 5%), and to such a deeper minimum in 1 of 28 (by 7% of its binding). Cells about twice as large moved 10 barriers by 0.05 eV on average (1.5% of their mean, but 45% of the smallest), and their binding energies by up to 7%, though the cases that depend most on the k-mesh weren't among them. In 4 cases VASP, on the same structures, differed by up to 0.02 eV in the barrier (at most 8%) and up to 0.13 eV in the binding energy (29% of that one)."], "members": [{"member": "graphene", "r²SCAN+rVV10": 5.19, "HSE06+rVV10": 4.71, "rev-vdW-DF2": 5.07, "RPBE": 4.15}, {"member": "monolayer h-BN", "r²SCAN+rVV10": 6.69, "HSE06+rVV10": 6.65, "rev-vdW-DF2": 6.68, "RPBE": 5.95}], "agreement": {"margin": 0.1, "all methods": {"on_each_member's_sign": {"agree": 2, "disagree": 0}, "on_each_pair's_order": {"agree": 1, "disagree": 0}}, "HSE06+rVV10 against r²SCAN+rVV10": {"on_each_member's_sign": {"agree": 2, "disagree": 0}, "on_each_pair's_order": {"agree": 1, "disagree": 0}, "mean_difference": -0.26, "mean_absolute_difference_as_percent_of_the_mean_size": 4.4, "mean_absolute_difference_in_changes_between_members_as_percent_of_their_mean_size": 29.3}, "rev-vdW-DF2 against r²SCAN+rVV10": {"on_each_member's_sign": {"agree": 2, "disagree": 0}, "on_each_pair's_order": {"agree": 1, "disagree": 0}, "mean_difference": -0.065, "mean_absolute_difference_as_percent_of_the_mean_size": 1.1, "mean_absolute_difference_in_changes_between_members_as_percent_of_their_mean_size": 7.3}, "RPBE against r²SCAN+rVV10": {"on_each_member's_sign": {"agree": 2, "disagree": 0}, "on_each_pair's_order": {"agree": 1, "disagree": 0}, "mean_difference": -0.89, "mean_absolute_difference_as_percent_of_the_mean_size": 15.0, "mean_absolute_difference_in_changes_between_members_as_percent_of_their_mean_size": 20.0}}}]}